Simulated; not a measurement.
{"formula": "Ca3SbBO3", "space_group": "P6_3/mmc", "property": "spin–orbit splittings at the band edges", "method": {"name": "r²SCAN with spin–orbit coupling", "program": "dft", "known_error": "In our tests on 11 semiconductors with no atom heavier than tellurium, r²SCAN's split-off energies were typically 5% under the measured ones (in Carrier and Wei, arXiv:cond-mat/0403409), while its gaps are usually too narrow, and its spin splittings have had only one test against measurement (Sakano et al., arXiv:1205.3005)."}, "notes": ["The bands, and so the gap, were made self-consistent with spin–orbit coupling, with no atom moved.", "The crystal has an inversion, which with time reversal keeps every level twofold, so no band's spins are split.", "The remaining notes are on the crystal's structure and ground state.", "The gap in r²SCAN is typically 20 to 30% too narrow, by our tests.", "With spin–orbit coupling a gap in r²SCAN is usually too narrow, so it needn't be nearer the real one than the gap without."], "values": {"r²SCAN_gap_without_the_coupling_eV": 2.55, "r²SCAN_gap_with_the_coupling_eV": 2.39, "valence_top_at": "Γ", "conduction_bottom_at": "M", "valence_spin_splitting_meV": 0, "valence_spin_splitting_coefficient_α_eV_Å": 0, "conduction_spin_splitting_meV": 0, "conduction_spin_splitting_coefficient_α_eV_Å": 0}, "structure": {"cell": {"a": 5.132, "c": 12.781}, "sites": [["Ca", "2b", 0, 0, 0.25], ["Ca", "4f", "1/3", "2/3", 0.6135], ["Sb", "2a", 0, 0, 0], ["B", "2c", "1/3", "2/3", 0.25], ["O", "6h", 0.4879, 0.9758, 0.25]], "relaxed_in": "r²SCAN", "starting_structure": "a calculated one, made by putting other elements into a structure from the Materials Project or the Crystallography Open Database and relaxing it with the learned potential PET-OMat"}, "ground_state": {"method": "r²SCAN", "program": "dft", "energy_above_hull_meV_per_atom": 0, "magnetic_order": "none"}, "notes_on_the_results": {"notes": ["Without the coupling, neither edge is a threefold level that lies clear of the other bands, so no split-off energy is given."]}, "run_times": {"this_property": ["r²SCAN+SOC single point with band energies (16 atoms, 50 k-points, with a search for the band edges over many further k-points): 12 s on 16 vCPUs (AMD EPYC)."]}}